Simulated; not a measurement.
{"formula": "La3Zn2In", "space_group": "P4/mmm", "property": "magnetic ground state among collinear orders", "method": {"name": "r²SCAN", "program": "dft", "known_error": "On metals with no moment on V to Ni or in an f shell in our tests, it told rightly whether a magnet has a net moment or is an antiferromagnet in 4 of 7, gave moments to 7 of 18 that have no magnetic order, and made weak magnets' moments several times too large. Its competing phases and elements may have used any of our builds. Put on one zero, their energies agreed within 0.13 meV per atom in nine of ten, but about one magnetic run in fifty ended in another state."}, "notes": ["The moments are spins alone, and a site's is that within a sphere whose radius is about 0.4 of its atom's shortest bond.", "A label such as La1 counts that element's sites, in the structure's order.", "The polarisation is averaged over about 0.1 eV."], "caution": "Some of these results are doubtful; see the notes after them.", "values": {"magnetic_order": "ferromagnetic", "kind_of_order_is_decided_in_this_method": false, "net_moment_μB_per_formula_unit": 0.25, "magnetisation_T": 0.017, "site_moments_μB": {"La1": -0.05, "La2": 0.08}, "spin_polarisation_at_fermi_level_percent": 3, "list_of_orders": [{"order": "parallel spins", "energy_meV_per_magnetic_atom": -1.1}, {"order": "no moments", "energy_meV_per_magnetic_atom": 0}]}, "structure": {"cell": {"a": 3.771, "c": 11.781}, "sites": [["La", "1a", 0, 0, 0], ["La", "2g", 0, 0, 0.3149], ["Zn", "2h", 0.5, 0.5, 0.1542], ["In", "1d", 0.5, 0.5, 0.5]], "relaxed_in": "r²SCAN", "starting_structure": "a calculated one from the Alexandria database"}, "ground_state": {"method": "r²SCAN", "program": "dft", "energy_above_hull_meV_per_atom": 21}, "notes_on_the_results": {"notes": ["By their coarse meshes of k-points, the list's energies can be several meV off.", "The magnetic order is undecided, since the lowest states are too close to rank with confidence. The values are for one of them. DFT often gives a metal weak moments that the real one lacks, so this one's may not be real.", "No state is clearly lower than this one, of those found from nine collinear starts. The list's distances and energies, per La, are from rougher runs with fewer k-points, on the structure relaxed from parallel spins. With the full k-points, and relaxed only where that promised a gain, the best other state lies 1.1 meV per La higher. One rougher run, whose opposed spins are slight within the atomic spheres, ended 1.5 meV per La below parallel spins, and isn't counted among the other states."]}}